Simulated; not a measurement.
{"formula": "C7H11N3O2S", "space_group": "P-1", "property": "band gap", "method": {"name": "HSE06, without phonons or spin–orbit coupling, but for the values that name the coupling", "program": "dft", "known_error": "In our tests on crystals of molecules or rare-gas atoms, HSE06's gap was 2 to 4.6 eV narrower than our G₀W₀'s and 3.8 narrower than one measured band gap, though 0.3 above one edge of absorption."}, "notes": ["HSE06's band edges were sought on its k-mesh, at points where the ground state's bands lie at or near their edges, and where its own levels pointed to a narrower gap. So a place that symmetry doesn't fix is usually taken from those bands, and is only rough.", "Coordinates of k are in the reciprocal axes of the conventional cell."], "structure": {"cell": {"a": 6.929, "b": 7.306, "c": 9.777, "alpha": 81.76, "beta": 73.12, "gamma": 64.35}, "sites": [["C", "2i", 0.0505, 0.2396, 0.3837], ["C", "2i", 0.1192, 0.2238, 0.2317], ["C", "2i", 0.1529, 0.2066, 0.9502], ["C", "2i", 0.1587, 0.7407, 0.5235], ["C", "2i", 0.2373, 0.2291, 0.4209], ["C", "2i", 0.3555, 0.6852, 0.1383], ["C", "2i", 0.3807, 0.6993, 0.2834], ["H", "2i", 0.0828, 0.1735, 0.8757], ["H", "2i", 0.1354, 0.285, 0.6305], ["H", "2i", 0.1718, 0.3487, 0.9201], ["H", "2i", 0.2269, 0.8263, 0.1113], ["H", "2i", 0.3122, 0.0817, 0.9526], ["H", "2i", 0.3133, 0.5585, 0.135], ["H", "2i", 0.4075, 0.2538, 0.5473], ["H", "2i", 0.4097, 0.8329, 0.2903], ["H", "2i", 0.4513, 0.8039, 0.7131], ["H", "2i", 0.5089, 0.6631, 0.0572], ["H", "2i", 0.5134, 0.5633, 0.3125], ["O", "2i", 0.1735, 0.7199, 0.3859], ["O", "2i", 0.3122, 0.7414, 0.5625], ["N", "2i", 0.2716, 0.2323, 0.5489], ["N", "2i", 0.3254, 0.2042, 0.1794], ["N", "2i", 0.3945, 0.2066, 0.2976], ["S", "2i", 0.0427, 0.7708, 0.8773]], "relaxed_in": "r²SCAN+rVV10", "starting_structure": "a measured one from the Crystallography Open Database"}, "values": {"band_gap_eV": 4.31, "gap_type": "indirect, but nearly direct", "valence_top_at": "near k = (−0.24, 0.12, 0.4)", "conduction_bottom_at": "zone-boundary point k = (0.5, 0, 0)", "least_direct_gap_eV": 4.33, "least_direct_gap_at": "near k = (0.39, 0.03, −0.33)", "band_gap_with_spin_orbit_eV": 4.31}, "ground_state": {"method": "r²SCAN+rVV10", "program": "dft", "energy_above_hull_meV_per_atom": 194, "band_gap_eV": 3.42, "magnetic_order": "none"}, "notes_on_the_results": {"notes": ["Spin–orbit coupling doesn't change the gap in r²SCAN on this structure, and so is taken not to change HSE06's.", "The remaining notes are on the crystal's structure and ground state.", "Its volume ends 8% smaller than in the measured structure from which it began. The calculation leaves out thermal and zero-point expansion."]}, "run_times": {"this_property": ["HSE06 single point with band energies (48 atoms, 18 k-points, bands at 9 k-points): 24 s on 16 vCPUs (AMD EPYC).", "r²SCAN single point, 2 runs (48 atoms): 6 s (24 k-points) and 18 s (120 k-points) on 16 vCPUs (AMD EPYC).", "r²SCAN single point with band energies, 3 runs (48 atoms, 24 k-points): from 12 s (bands at 45 k-points) to 18 s (bands at 114 k-points) on 16 vCPUs, summing to 43 s.", "r²SCAN+SOC single point with band energies (48 atoms, 24 k-points, with a search for the band edges over many further k-points): 16 s on 16 vCPUs (AMD EPYC).", "Together these used 29 vCPU-minutes.", "Of these, the runs added for a study of the band edges with spin–orbit coupling (methods run: r²SCAN, r²SCAN+SOC) used 22 vCPU-minutes.", "A calculation may also rest on runs that weren't added for it."]}}